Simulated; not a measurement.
{"formula": "CrNiPt2", "space_group": "P4/mmm", "property": "Bader charges", "method": {"name": "r²SCAN, with Bader's analysis of the density", "program": "our DFT code", "known_error": "In our tests on over 100 crystals, our DFT code's and VASP's mean charges of an element differed by 0.01 e in the median, and by about 0.3 e at most, in perchlorates, where our DFT code's match a calculation with all the electrons."}, "notes": ["A Bader charge is not an oxidation state: in a salt it's usually smaller, and in an alloy it also counts how the atoms share the space.", "Our own script averages the atoms' charges, and gives any maximum of the density on a bond between two like atoms of a non-metal or metalloid to those atoms.", "Electrons between the atoms, as in an electride, count as an atom's unless the density has a maximum there.", "The values leave out spin–orbit coupling.", "The remaining notes are on the crystal's structure and ground state.", "r²SCAN puts the magnetic metals Cr, Fe and Co too low in energy beside many of their compounds, so one that has been made can seem unstable, most of all where that element is among its competing phases.", "r²SCAN can give a metal moments that are too large, or that the real one lacks, and can choose the wrong order."], "values": {"mean_charges_e": {"Cr": 1.1, "Ni": 0.26, "Pt": -0.68}, "mean_basin_volumes_Å3": {"Cr": 9.4, "Ni": 10.6, "Pt": 17.3}}, "structure": {"cell": {"a": 3.845, "c": 3.696}, "sites": [["Cr", "1a", 0, 0, 0], ["Ni", "1c", 0.5, 0.5, 0], ["Pt", "2e", 0, 0.5, 0.5]], "relaxed_in": "r²SCAN", "starting_structure": "a calculated one from the Alexandria database"}, "ground_state": {"method": "r²SCAN", "program": "our DFT code", "energy_above_hull_meV_per_atom": 28, "magnetic_order": "ferromagnetic"}, "run_times": {"this_property": ["Our DFT code, r²SCAN single point with Bader charges (4 atoms, 4,050 k-points, spin-polarised): 82 s on 4 vCPUs (AMD EPYC)."]}}